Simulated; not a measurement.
{"formula": "Ba2AgSi3", "space_group": "Fddd", "property": "point defect", "of": {"defect": "Ag vacancy"}, "method": {"name": "r²SCAN supercell at one k-point, searched from several starting structures in PBEsol, corrected for its size, and set against HSE06's band edges", "program": "VASP 6.6.1, with our DFT code for the band edges and the permittivity, and pydefect 0.10.1 for the correction", "known_error": "This sort of defect wasn't checked systematically, but donors' levels deeper than 0.1 eV were 0.4 eV from measured ones on average, and anion vacancies' 0.6 eV; formation energies were 0.5 eV off for Schottky and Frenkel pairs, nearly all in halides, and a like calculation of neutral oxygen vacancies was 0.8 eV off; those tests had no host whose gap r²SCAN closes."}, "notes": ["Aligned by the mean electrostatic potential, HSE06's valence-band top lies 0.11 eV below r²SCAN's, and its conduction-band bottom 0.01 eV below r²SCAN's, whose gap is 0.07 eV with the supercell's settings. Unless it is said below, a deep level stays put while those edges move, so its depth changes by that edge's shift.", "The remaining notes are on the crystal's structure and ground state.", "In an intermetallic compound, boride, carbide or silicide of a transition metal, the gap in r²SCAN can be too wide as well as too narrow."], "caution": "Some of these results are doubtful; see the notes after them.", "structure": {"origin_choice": 2, "cell": {"a": 8.615, "b": 14.934, "c": 19.893}, "sites": [["Ba", "16g", 0.125, 0.125, 0.0006], ["Ba", "16g", 0.125, 0.125, 0.5004], ["Ag", "16f", 0.125, 0.292, 0.125], ["Si", "16f", 0.125, 0.4653, 0.125], ["Si", "32h", 0.114, 0.2953, 0.878]], "relaxed_in": "r²SCAN", "starting_structure": "a measured one from the Crystallography Open Database"}, "values": {"host_band_gap_eV": 0.17, "stable_charges": [0, -1], "transition_levels": [{"charges": "0/-1", "above_valence_band_eV": 0.01, "below_conduction_band_eV": 0.16, "kind": "shallow acceptor"}], "formation_energy_with_fermi_level_at_valence_band_top_eV": {"0": 0.52, "-1": 0.52}, "formation_energy_with_fermi_level_in_mid_gap_eV": 0.44, "growth_for_these_energies": {"favours_the_defect": "most", "chemical_potentials_from_elements_at_0_K_eV": {"Ag": -0.63}, "in_equilibrium_with": ["solid BaSi₂ from the Materials Project", "solid Ba₃Si₄ from the Materials Project"]}, "opposite_growth": {"chemical_potentials_from_elements_at_0_K_eV": {"Ag": 0.0}, "in_equilibrium_with": ["elemental Ag"], "adds_to_formation_energy_eV": 0.63}}, "ground_state": {"method": "r²SCAN", "program": "our DFT code", "energy_above_hull_meV_per_atom": 0, "magnetic_order": "none"}, "notes_on_the_results": {"notes": ["Charges from +3 to −1 were calculated, in a supercell of 72 atoms whose images lie 12.4 Å apart. There, at one mean-value k-point, away from Γ, VASP relaxed eleven defect structures with PBEsol, and then, with r²SCAN, the best at each charge that the defect held. A relaxation stops, often at its first step in the second functional, once it is predicted to gain under 4 meV more in the first or 8 meV in the second, and that gain is counted. One that runs out of steps may have up to 50 meV left. The size correction (after Kumagai and Oba) uses a static permittivity of 27 to 41 by axis, from our DFT code's perturbation theory with r²SCAN. That functional gives this crystal a direct gap of only 0.11 eV, so the permittivity is a rough one, from a coarse k-mesh that avoids the points of high symmetry.", "The level (0/−1) is shallow: no deeper state of its hole was found by a search that began in PBEsol, and a hydrogen-like model with a calculated band mass of 0.65 free-electron masses binds it by under 0.01 eV.", "At a charge of −1, its 3 nearest Si (at first 2.60 Å away) move about 0.05 Å outwards.", "The remaining notes are on the crystal's structure and ground state.", "Learned potentials relaxed some other structures of this formula and put them higher, and DFT didn't calculate them, so one may still be lower."]}, "run_times": {"this_property": ["Our DFT code, r²SCAN single point (24 atoms, 3×3×3 k-mesh): 19 s on 4 vCPUs (AMD EPYC).", "Our DFT code, HSE06 single point with band energies, 3 runs (24 atoms, 45 k-points): from 5.8 min (bands at 2 k-points) to 7.0 min (bands at 4 k-points) on 32 vCPUs (AMD EPYC), summing to 19 min.", "Our DFT code, r²SCAN single point with band energies (24 atoms, 45 k-points, bands at 4 k-points): 13 s on 16 vCPUs (AMD EPYC).", "Our DFT code, r²SCAN DFPT permittivity and Born charges with their ground state (24 atoms, 3×3×3 k-mesh): 11 min on 16 vCPUs (AMD EPYC).", "Our DFT code, r²SCAN DFPT Γ-point phonons with their ground state (24 atoms, 3×3×3 k-mesh): 77 min on 16 vCPUs (AMD EPYC).", "pydefect, finite-size charge corrections, 10 runs: 2 to 4 s each on 4 vCPUs (Intel Xeon), summing to 23 s.", "Its runs, timed or not, include those on the perfect crystal, and any on an element, but not those behind its hull of competing phases."]}}